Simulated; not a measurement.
{"formula": "V7O13", "space_group": "P-1", "property": "magnetic ground state among collinear orders", "method": {"name": "r²SCAN+U (U = 1 eV on V)", "program": "dft", "known_error": "On oxides and halides with a U in our tests, it told rightly whether a magnet has a net moment or is an antiferromagnet in 158 of 184, missed measured ordered moments by 0.3 μB on average, and gave an order to 10 of 11 that really have none."}, "notes": ["The moments are spins alone, and a site's is that within a sphere whose radius is about 0.4 of its atom's shortest bond.", "A label such as V1 counts that element's sites, in the structure's order.", "The polarisation is averaged over about 0.1 eV."], "caution": "Some of these results are doubtful; see the notes after them.", "structure": {"cell": {"a": 5.462, "b": 6.952, "c": 11.218, "alpha": 83.02, "beta": 90.12, "gamma": 72.36}, "sites": [["V", "1a", 0, 0, 0], ["V", "1c", 0, 0.5, 0], ["V", "2i", 0.2071, 0.2818, 0.5603], ["V", "2i", 0.2165, 0.7816, 0.5532], ["V", "2i", 0.2012, 0.995, 0.2946], ["V", "2i", 0.1966, 0.4869, 0.2854], ["V", "2i", 0.4102, 0.2532, 0.8591], ["V", "2i", 0.3901, 0.7603, 0.8522], ["O", "2i", 0.0319, 0.4237, 0.8309], ["O", "2i", 0.0531, 0.5674, 0.5925], ["O", "2i", 0.1134, 0.7319, 0.9478], ["O", "2i", 0.1258, 0.7365, 0.3779], ["O", "2i", 0.1599, 0.8551, 0.7085], ["O", "2i", 0.1942, 0.0546, 0.4749], ["O", "2i", 0.2384, 0.9084, 0.1371], ["O", "2i", 0.2858, 0.0312, 0.8968], ["O", "2i", 0.3257, 0.2153, 0.2507], ["O", "2i", 0.3641, 0.33, 0.0141], ["O", "2i", 0.4213, 0.1881, 0.6794], ["O", "2i", 0.4574, 0.3376, 0.4449], ["O", "2i", 0.5074, 0.4871, 0.7959]], "relaxed_in": "r²SCAN+U (U = 1 eV on V)", "starting_structure": "a calculated one from the Materials Project"}, "values": {"magnetic_order": "ferromagnetic", "kind_of_order_is_decided_in_this_method": true, "net_moment_μB_per_formula_unit": 9.0, "magnetisation_T": 0.52, "site_moments_μB": {"V1": 1.15, "V2": 1.35, "V3": 0.86, "V4": 0.81, "V5": 1.33, "V6": 0.91, "V7": 1.08, "V8": 1.08, "O1": -0.1, "O3": -0.07, "O5": -0.06, "O7": -0.09, "O8": -0.09, "O9": -0.06, "O10": -0.07, "O11": -0.1, "O12": -0.09, "O13": -0.06}, "spin_polarisation_at_fermi_level_percent": 100, "whole_band_gap_of_the_insulating_spin_eV": 2.87, "list_of_orders": [{"order": "parallel spins", "energy_meV_per_magnetic_atom": 0}, {"order": "spins opposed in all of the V3–V4 pairs at 2.81 Å, none of the V1–V8 pairs at 2.93 Å, none of the V6–V8 pairs at 2.96 Å, none of the V2–V7 pairs at 2.97 Å, none of the V3–V6 pairs at 3.00 Å, none of the V7–V8 pairs at 3.48 Å, none of the V6–V7 pairs at 3.49 Å and none of the V2–V8 pairs at 3.49 Å", "energy_meV_per_magnetic_atom": 5.4}, {"order": "spins opposed in none of the V3–V4 pairs at 2.81 Å, all of the V1–V8 pairs at 2.93 Å, none of the V6–V8 pairs at 2.96 Å, none of the V2–V7 pairs at 2.97 Å, none of the V3–V6 pairs at 3.00 Å, none of the V7–V8 pairs at 3.48 Å, none of the V6–V7 pairs at 3.49 Å and none of the V2–V8 pairs at 3.49 Å", "energy_meV_per_magnetic_atom": 16.6}]}, "ground_state": {"method": "r²SCAN+U", "program": "dft", "energy_above_hull_meV_per_atom": 1}, "notes_on_the_results": {"notes": ["By their coarse meshes of k-points, the list's energies can be several meV off.", "This is the lowest state found from 53 collinear starts. The list's distances and energies, per V, are from rougher runs with fewer k-points, on the structure relaxed from parallel spins. The list leaves out further states, from +17.1 up.", "The electrons with a U may settle in several states, and this is the lowest that a search found in this cell.", "It is a half-metal, with its gap in the minority spin.", "The crystal comes out as a metal with its U, which suits insulators: a U favours moments, and an order of charges or orbitals that would open a gap can be missed."]}}